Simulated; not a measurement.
{"formula": "MgCd4S5", "space_group": "R3m", "property": "electric field gradients and quadrupole couplings", "method": {"name": "r²SCAN+rVV10", "program": "dft", "known_error": "In our tests on 74 crystals, 83 quadrupole couplings of various elements lay typically 10% from the measured ones, and within 25% four times in five, though small ones can be far off."}, "notes": ["The gradients are for atoms at rest. Vzz is the tensor's principal value of largest size. A coupling is the size of eQVzz/h, for the isotope's tabulated quadrupole moment Q (Stone, IAEA, INDC(NDS)-0833, 2021). A site's number counts its element's sites in the structure's order.", "The remaining notes are on the crystal's structure and ground state.", "The gap in r²SCAN+rVV10 is typically 20 to 30% too narrow, by our tests."], "structure": {"cell": {"a": 4.108, "c": 50.327}, "sites": [["Mg", "3a", 0, 0, 0], ["Cd", "3a", 0, 0, 0.2], ["Cd", "3a", 0, 0, 0.398], ["Cd", "3a", 0, 0, 0.6008], ["Cd", "3a", 0, 0, 0.7991], ["S", "3a", 0, 0, 0.1497], ["S", "3a", 0, 0, 0.3476], ["S", "3a", 0, 0, 0.5506], ["S", "3a", 0, 0, 0.7488], ["S", "3a", 0, 0, 0.9516]], "relaxed_in": "r²SCAN+rVV10", "starting_structure": "a calculated one from the Alexandria database"}, "values": {"sites": {"Mg": {"Vzz_1e21_V_per_m2": 0.012, "asymmetry": 0.0, "Vzz_axis": "along c (towards a neighbouring S)", "isotope": "25Mg", "quadrupole_coupling_size_MHz": 0.06, "highest_NQR_line_MHz": 0.018}, "Cd1": {"Vzz_1e21_V_per_m2": 0.077, "asymmetry": 0.0}, "Cd2": {"Vzz_1e21_V_per_m2": -0.36, "asymmetry": 0.0}, "Cd3": {"Vzz_1e21_V_per_m2": -0.102, "asymmetry": 0.0}, "Cd4": {"Vzz_1e21_V_per_m2": 0.08, "asymmetry": 0.0}, "S1": {"Vzz_1e21_V_per_m2": 0.38, "asymmetry": 0.0, "isotope": "33S", "quadrupole_coupling_size_MHz": 0.643, "highest_NQR_line_MHz": 0.322}, "S2": {"Vzz_1e21_V_per_m2": 2.73, "asymmetry": 0.0, "isotope": "33S", "quadrupole_coupling_size_MHz": 4.58, "highest_NQR_line_MHz": 2.29}, "S3": {"Vzz_1e21_V_per_m2": 0.39, "asymmetry": 0.0, "isotope": "33S", "quadrupole_coupling_size_MHz": 0.65, "highest_NQR_line_MHz": 0.325}, "S4": {"Vzz_1e21_V_per_m2": 0.37, "asymmetry": 0.0, "isotope": "33S", "quadrupole_coupling_size_MHz": 0.618, "highest_NQR_line_MHz": 0.309}, "S5": {"Vzz_1e21_V_per_m2": -3.09, "asymmetry": 0.0, "isotope": "33S", "quadrupole_coupling_size_MHz": 5.18, "highest_NQR_line_MHz": 2.59}}}, "ground_state": {"method": "r²SCAN+rVV10", "program": "dft", "energy_above_hull_meV_per_atom": 16, "magnetic_order": "none"}, "run_times": {"this_property": ["r²SCAN+rVV10 single point with electric field gradients (10 atoms, 196 k-points): 27 s on 4 vCPUs (Intel Xeon)."]}}